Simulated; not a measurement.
{"formula": "Nb2MnIr5", "space_group": "Amm2", "property": "plasma frequency and Fermi velocity", "method": {"name": "r²SCAN", "program": "The DFT code and BoltzTraP2 26.3.1", "known_error": "In our tests on 28 metals, its plasma frequencies missed the measured ones by 13% in the median and were mostly too high, most of all in the magnets Fe and FeSn, at 1.7 and 2.6 times the measured."}, "notes": ["BoltzTraP2 interpolated the bands from 390 irreducible k-points. The sums over the Fermi surface are at 300 K, without spin–orbit coupling. The plasma frequency is Drude's, unscreened. All electrons are taken to have one mean free path λ, which isn't calculated. Correlations that make electrons heavier are left out.", "These are the figures of the magnetic order that is given, and can change much with that order.", "The remaining notes are on the crystal's structure and ground state.", "r²SCAN can give a metal moments that are too large, or that the real one lacks, and can choose the wrong order."], "structure": {"cell": {"a": 4.456, "b": 5.581, "c": 9.536}, "sites": [["Nb", "2a", 0, 0, 0], ["Nb", "2b", 0.5, 0, 0.3291], ["Mn", "2a", 0, 0, 0.5119], ["Ir", "2b", 0.5, 0, 0.8282], ["Ir", "4d", 0, 0.2451, 0.7517], ["Ir", "4e", 0.5, 0.2441, 0.5793]], "relaxed_in": "r²SCAN", "starting_structure": "a calculated one from the Open Quantum Materials Database"}, "values": {"plasma_frequency_eV": 2.79, "rms_fermi_velocity_1e5_m_per_s": 3.44, "resistivity_times_mean_free_path_1e-16_ohm_m2": 23.4, "lowest_plasma_frequency_eV": 2.08, "highest_plasma_frequency_eV": 3.16, "resistivity_times_mean_free_path_along_best_axis_1e-16_ohm_m2": 17.5, "resistivity_times_mean_free_path_along_worst_axis_1e-16_ohm_m2": 43.4}, "ground_state": {"method": "r²SCAN", "program": "dft", "energy_above_hull_meV_per_atom": 7, "magnetic_order": "antiferromagnetic"}, "notes_on_the_results": {"notes": ["The plasma frequency is 3.16 eV along a, 3.00 along b and 2.08 along c, with a root mean square of 2.79. On their own k-mesh, these sums have 0.37 states per eV and atom at the Fermi level.", "The resistivity times λ is 17.5 × 10⁻¹⁶ Ω m² along a, 20.8 along b and 43.4 along c, with a harmonic mean of 23.4."]}, "run_times": {"this_property": ["r²SCAN single point with band energies, 5 runs (16 atoms, 360 k-points, spin-polarised): from 46 s (bands at 59 k-points) to 2.4 min (bands at 320 k-points) on 16 vCPUs (AMD EPYC), summing to 8.4 min.", "BoltzTraP2, band interpolation and Boltzmann transport, 3 runs (16 atoms, 18 bands): from 5 s (59 irreducible k-points) to 5 s (390 irreducible k-points) on 4 vCPUs (Intel Xeon), summing to 15 s.", "Together these used 2.3 vCPU-hours."]}}